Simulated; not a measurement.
{"formula": "CaSiO3", "space_group": "C2/c", "property": "relaxed structure and formation energy", "method": {"name": "r²SCAN", "program": "dft", "known_error": "On oxides and halides in our tests, it missed measured formation enthalpies by 0.07 eV per atom and volumes by 1% on average. Its competing phases and elements may have used any of our builds. Put on one zero, their energies agreed within 0.13 meV per atom in nine of ten, but about one magnetic run in fifty ended in another state."}, "notes": ["The hull is built from a list of measured and predicted phases of these elements, in the same method. Most of those were relaxed by a learned potential and then loosely by DFT, which in a few left the potential's cell as it was.", "A label such as Ca1 counts that element's sites, in the structure's order.", "A crystal with this formula and space group has been made, but this one began from another, predicted structure, and needn't have the same arrangement of atoms.", "The formation energy is relative to fcc Ca, diamond Si and O₂ molecules.", "The gap in r²SCAN is typically 20 to 30% too narrow, by our tests."], "values": {"formation_energy_eV_per_atom": -3.235, "energy_above_hull_meV_per_atom": 41, "cohesive_energy_eV_per_atom": 6.29, "band_gap_eV": 5.53, "gap_is_direct": true, "least_direct_gap_eV": 5.53, "density_g_per_cm3": 3.09, "volume_Å3_per_atom": 12.49, "magnetic_order": "none", "dimensions_of_bonding": 3, "is_polar": false, "nearest_neighbours_Å": {"Si–O": 1.59, "Ca–O": 2.24}, "neighbours": {"Ca1": "6 O (2 at 2.24, 2 at 2.30 and 2 at 2.36 Å) [CaO₆ octahedron, angles 75 to 100°]", "Ca2": "8 O at 2.29 to 2.86 Å", "Si": "4 O at 1.59 to 1.70 Å [SiO₄ tetrahedron, angles 103 to 117°]", "O1": "1 Si at 1.60 Å and 3 Ca (1 at 2.30, 1 at 2.36 and 1 at 2.43 Å)", "O2": "1 Si at 1.59 Å and 2 Ca at 2.24 and 2.29 Å", "O3": "2 Si at 1.68 and 1.70 Å (140° apart) and 2 Ca at 2.71 and 2.86 Å"}, "shortest_distances_of_other_pairs_Å": {"Ca–Si": 3.15, "Si–Si": 3.17, "Ca–Ca": 3.25}, "lowest_mixture_of_other_formulas": [{"formula": "Ca3Si2O7", "space_group": "Ima2", "share_of_atoms": 0.8, "formation_energy_eV_per_atom": -3.306, "structure_is_from": "the Materials Project"}, {"formula": "SiO2", "space_group": "P3_221", "share_of_atoms": 0.2, "formation_energy_eV_per_atom": -3.021, "structure_is_from": "the Materials Project"}], "energy_above_that_mixture_meV_per_atom": 14}, "measured": ["Measured on CaSiO3 (pseudowollastonite (α)): density 2.905 g/cm³ (298 K).", "Measured on CaSiO3 (phase not stated): density 2905 kg/m³.", "Measured on CaSiO3 (wollastonite, P-1): density 2.91 g/cm³.", "Measured on CaSiO3 (phase not stated): formation enthalpy -1584 kJ/mol (298 K).", "Measured on CaSiO3 (wollastonite, P-1): formation enthalpy -1634 kJ/mol (298 K, derived from calorimetric measurements).", "Measured on CaSiO3 (wollastonite, P-1): formation enthalpy -1567.3 kJ/mol (298 K).", "Measured on CaSiO3 (P-1): volume 12.18 Å³/atom (diffraction).", "Measured on CaSiO3 (P-1): volume 13.26 Å³/atom (diffraction).", "Measured on CaSiO3 (P-1): volume 13.23 Å³/atom (diffraction)."], "structure": {"cell": {"a": 10.131, "b": 9.532, "c": 5.335, "beta": 104.09}, "sites": [["Ca", "4e", 0, 0.0974, 0.25], ["Ca", "4e", 0, 0.6941, 0.25], ["Si", "8f", 0.2118, 0.4098, 0.2503], ["O", "8f", 0.1254, 0.0996, 0.671], ["O", "8f", 0.1319, 0.2686, 0.1594], ["O", "8f", 0.1565, 0.4807, 0.4955]], "relaxed_in": "r²SCAN", "before_relaxation": {"source": "a calculated one from the Alexandria database", "space_group": "C2/c", "cell": {"a": 10.344, "b": 9.645, "c": 5.476, "beta": 106.18}, "sites": [["Ca", "4e", 0, 0.0989, 0.25], ["Ca", "4e", 0, 0.7012, 0.25], ["Si", "8f", 0.2127, 0.411, 0.2361], ["O", "8f", 0.1244, 0.0986, 0.6732], ["O", "8f", 0.1312, 0.2686, 0.1631], ["O", "8f", 0.1586, 0.495, 0.4615]]}}, "notes_on_the_results": {"notes": ["DFT reaches this structure both by itself and after a learned potential has taken the relaxation's first steps. No distortion of lower symmetry was looked for, except any that an order of spins or orbitals brings, so the crystal may be unstable against one.", "Through its 6 O, Ca1 shares edges with 5 Ca, and corners with 6 Si. Through its 8 O, Ca2 shares edges with 5 Ca and 4 Si, and corners with 4 Si. Through its 4 O, Si shares edges with 2 Ca, and corners with 5 Ca and 2 Si (Si–O–Si 140°).", "The crystal lies 41 meV per atom above another structure of this formula, a measured one (COD 9005777) in space group P-1. That structure has a formation energy of −3.277 eV per atom and 13.2 Å³ per atom, and is listed with 30 atoms in its primitive cell. On its own mesh of k-points, that structure's gap is 5.6 eV in r²SCAN.", "No moments survive from a start with parallel spins.", "The band gap is direct, at Γ."]}, "run_times": {"relaxation_and_ground_state": ["The learned potential PET-MAD, first guess at the structure, which DFT may not use (20 atoms): 15 s on 4 vCPUs (AMD EPYC).", "r²SCAN single point, 2 runs (20 atoms, 40 k-points, spin-polarised): 15 to 17 s each on 4 vCPUs (AMD EPYC).", "r²SCAN single point (20 atoms, 144 k-points): 7 s on 16 vCPUs (AMD EPYC).", "r²SCAN relaxation, 2 runs (20 atoms, 7 steps): 8 s (24 k-points) and 9 s (40 k-points) on 16 vCPUs (AMD EPYC).", "r²SCAN single point with band energies (20 atoms, 40 k-points, bands at 87 k-points): 12 s on 16 vCPUs (AMD EPYC).", "r²SCAN single point with band energies (20 atoms, 40 k-points, bands at 5 k-points): 12 s on 4 vCPUs (AMD EPYC).", "Together these used 14 vCPU-minutes."]}}